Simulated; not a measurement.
{"formula": "Na3Sb", "space_group": "P6_3/mmc", "property": "band gap under pressure", "method": {"name": "r²SCAN+rVV10, from cells of slightly less and more volume with the shape and atoms relaxed, at 0 K", "program": "dft", "known_error": "In our tests of r²SCAN on nine mostly stiff crystals without moments, the gap's dE/d ln V was on average 1.0 eV from the measured one and its dE/dP 7 meV per GPa, though a soft crystal's error per GPa can be many times that."}, "notes": ["The slopes leave out spin–orbit coupling, which can change them.", "The remaining notes are on the crystal's structure and ground state.", "Without spin–orbit coupling, a narrow gap in r²SCAN+rVV10 of a compound of Sb, Te, Hg or Tl can be too wide as well as too narrow.", "With spin–orbit coupling a gap in r²SCAN+rVV10 is usually too narrow, so it needn't be nearer the real one than the gap without."], "values": {"gap_slope_with_pressure_meV_per_GPa": 127, "gap_slope_with_log_volume_eV": -2.76, "least_direct_gap_slope_with_log_volume_eV": -2.76, "hydrostatic_bulk_modulus_GPa": 21.8}, "structure": {"cell": {"a": 5.305, "c": 9.436}, "sites": [["Na", "2b", 0, 0, 0.25], ["Na", "4f", "1/3", "2/3", 0.5832], ["Sb", "2c", "1/3", "2/3", 0.25]], "relaxed_in": "r²SCAN+rVV10", "starting_structure": "a measured one from the Crystallography Open Database"}, "ground_state": {"method": "r²SCAN+rVV10", "program": "dft", "energy_above_hull_meV_per_atom": 0, "band_gap_eV": 0.98, "band_gap_with_spin_orbit_eV": 0.81, "magnetic_order": "none"}, "notes_on_the_results": {"notes": ["With 2% less and more volume (steps of 0.02 in ln V), and the shape and atoms relaxed, the pressure changes by +0.45 and −0.42 GPa, which is a bulk modulus of 21.8 GPa. Each 1% of volume changes a by 0.32% and c by 0.37%.", "The r²SCAN+rVV10 gap changes by +55 meV when squeezed and by −56 meV when stretched, so dE/d ln V is −2.76 eV and dE/dP is 126.6 meV per GPa.", "The gap stays direct, so the least direct gap has nearly the same slope."]}, "run_times": {"this_property": ["r²SCAN+rVV10 relaxation in a fixed cell, 5 runs (8 atoms, 196 k-points): from 5 s (1 step) to 10 s (3 steps) on 16 vCPUs (AMD EPYC), summing to 33 s.", "r²SCAN+rVV10 single point with band energies, 3 runs (8 atoms, bands at 26 k-points): from 7 s (75 k-points) to 8 s (144 k-points) on 4 vCPUs (AMD EPYC), summing to 22 s.", "Together these used 10 vCPU-minutes."]}}